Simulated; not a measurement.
{"formula": "TlNpVO6", "space_group": "C2", "property": "Bader charges", "method": {"name": "r²SCAN+U (U = 1 eV on Np and 1 eV on V), with Bader's analysis of the density", "program": "our DFT code", "known_error": "In our tests on over 100 crystals, our DFT code's and VASP's mean charges of an element differed by 0.01 e in the median, and by about 0.3 e at most, in perchlorates, where our DFT code's match a calculation with all the electrons."}, "notes": ["Sites are numbered by element in the order of the structure's list, and are given only where an element's atoms differ by 0.05 e or more.", "A Bader charge is not an oxidation state: in a salt it's usually smaller, and in an alloy it also counts how the atoms share the space.", "Our own script averages the atoms' charges, and gives any maximum of the density on a bond between two like atoms of a non-metal or metalloid to those atoms.", "The values leave out spin–orbit coupling.", "The remaining notes are on the crystal's structure and ground state.", "The ground state's moments on neptunium are the spins alone, without the orbital moments that spin–orbit coupling brings. The real moments on neptunium, and their order, may be quite different, or they may vanish.", "With spin–orbit coupling a gap in r²SCAN+U is usually too narrow, so it needn't be nearer the real one than the gap without.", "r²SCAN+U can choose the wrong magnetic order, or give one to a crystal that really has none."], "caution": "The crystal's structure or ground state is in some doubt; see the notes after the results.", "structure": {"cell": {"a": 5.001, "b": 11.142, "c": 5.946, "beta": 96}, "sites": [["Tl", "2a", 0, 0, 0], ["Np", "2b", 0, 0.709, 0.5], ["V", "2b", 0, 0.4296, 0.5], ["O", "4c", 0.1435, 0.5317, 0.3372], ["O", "4c", 0.2516, 0.7097, 0.7336], ["O", "4c", 0.2452, 0.8494, 0.3468]], "relaxed_in": "r²SCAN+U (U = 1 eV on Np and 1 eV on V)", "starting_structure": "a calculated one from the Alexandria database"}, "values": {"mean_charges_e": {"Tl": 0.88, "Np": 2.87, "V": 2.26, "O": -1.0}, "charges_of_unlike_sites_e": {"O1": -1.03, "O2": -0.89, "O3": -1.09}, "mean_basin_volumes_Å3": {"Tl": 31.8, "Np": 15.5, "V": 7.5, "O": 17.6}}, "ground_state": {"method": "r²SCAN+U", "program": "our DFT code", "energy_above_hull_meV_per_atom": 20, "magnetic_order": "ferromagnetic", "kind_of_order_is_decided_in_this_method": false}, "notes_on_the_results": {"notes": ["The basins leave out 3% of the cell, where the density is under 0.001 electrons per bohr³.", "The remaining notes are on the crystal's structure and ground state.", "The magnetic order is undecided, since the lowest states are too close to rank with confidence.", "The gap depends on the order: in r²SCAN+U and on the same k-points, another state, with opposed spins and no net moment, has a gap that is 0.09 eV wider."]}, "run_times": {"this_property": ["Our DFT code, r²SCAN+U single point with Bader charges (9 atoms, 240 k-points, spin-polarised): 37 s on 16 vCPUs (Intel Xeon)."]}}